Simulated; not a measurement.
{"material": "amorphous Zr₇₆Fe₂₄", "nominal_atomic_percent": {"Fe": 24.0, "Zr": 76.0}, "how_its_cells_were_made": "The learned potential PET-OMat-S 1.0 cooled 6 melts of about 100 atoms (starting temperature 1700 to 1900 K) at 13 to 15 K/ps, with its pressure corrected to DFT's, to 45% of their starting temperature, and then to 300 K in a few ps. VASP, in r²SCAN at one k-point, with collinear spin from a ferromagnetic start, then relaxed each glass's atoms and volume at 0 K. So fast a quench leaves more disorder than a real glass has, and the composition may really crystallise or unmix.", "cell": "Number 4 of 6. One cell's values scatter about the glass's.", "atoms_in_the_cell": {"Fe": 24, "Zr": 76}, "structure": {"method": "A learned potential's quench, relaxed in r²SCAN by VASP.", "cubic_cell_side_angstrom": 12.653, "positions_angstrom": {"Fe": [[5.9, 6.85, 1.45], [7.14, 12.56, 10.45], [2.8, 0.09, 10.88], [9.75, 6.34, 1.76], [0.08, 7.65, 4.07], [2.84, 1.16, 3.22], [7.76, 6.31, 5.55], [2.67, 12.53, 6.02], [9.96, 4.15, 5.59], [1.35, 1.67, 11.87], [0.27, 8.89, 10.29], [4.78, 9.19, 9.23], [9.26, 9.77, 4.23], [6.15, 3.49, 1.96], [3.56, 10.18, 1.25], [8.41, 10.29, 2.15], [11.36, 3.81, 9.44], [7.81, 0.61, 6.94], [6.72, 8.39, 5.71], [7.81, 6.81, 10.65], [12.19, 11.07, 1.49], [3.68, 4.57, 5.31], [2.26, 3.87, 0.01], [9.78, 3.69, 0.09]], "Zr": [[2.3, 8.14, 8.52], [5.03, 2.51, 4.07], [7.81, 7.75, 3.17], [10.81, 8.78, 2.08], [0.35, 4.8, 4.53], [11.9, 9.97, 8.19], [1.62, 9.83, 5.9], [9.27, 4.7, 10.37], [4.84, 11.98, 9.17], [11.0, 6.73, 12.15], [9.25, 8.74, 6.56], [0.48, 11.54, 10.72], [5.29, 0.41, 6.26], [10.4, 6.65, 4.37], [6.73, 2.21, 12.2], [8.43, 8.29, 0.03], [2.32, 1.35, 8.39], [3.77, 5.82, 9.76], [3.13, 9.7, 11.24], [3.44, 7.57, 1.35], [1.69, 6.45, 11.69], [3.81, 11.53, 3.63], [9.52, 1.75, 11.09], [2.99, 4.48, 2.67], [5.04, 12.04, 12.17], [9.64, 2.35, 7.66], [5.56, 5.64, 3.85], [12.34, 6.31, 9.41], [12.12, 3.75, 11.99], [3.85, 1.92, 1.0], [1.89, 12.07, 0.86], [7.04, 10.91, 4.54], [9.68, 8.3, 9.67], [8.29, 4.46, 3.58], [4.84, 6.5, 6.79], [0.39, 6.25, 1.85], [2.0, 2.39, 5.26], [0.9, 2.4, 2.1], [4.81, 8.64, 3.94], [0.69, 12.35, 3.8], [6.21, 0.22, 2.22], [6.39, 4.68, 9.6], [4.66, 4.83, 0.01], [12.33, 7.27, 6.61], [10.67, 10.32, 11.87], [7.03, 3.92, 6.45], [9.8, 12.02, 6.12], [12.29, 3.61, 7.2], [7.78, 5.22, 0.46], [4.25, 2.35, 10.64], [8.29, 12.02, 0.11], [5.99, 9.72, 1.33], [10.11, 12.1, 2.92], [2.01, 5.32, 7.27], [8.03, 1.53, 4.69], [11.13, 2.07, 4.64], [11.67, 9.91, 4.84], [1.55, 3.7, 9.99], [9.58, 11.93, 9.37], [12.04, 1.38, 9.55], [2.22, 11.08, 8.33], [1.51, 9.48, 2.87], [2.47, 7.03, 4.74], [8.76, 2.05, 1.65], [4.65, 9.87, 6.74], [9.55, 5.73, 7.52], [0.03, 12.64, 6.79], [7.33, 10.92, 7.7], [7.09, 10.04, 10.58], [5.54, 7.6, 11.47], [6.89, 7.61, 8.41], [6.87, 1.77, 8.95], [11.48, 0.71, 0.4], [4.36, 3.39, 7.65], [0.59, 8.98, 0.1], [11.0, 4.11, 2.26]]}}, "density": {"method": "The volume that VASP's r²SCAN gave after the learned potential's quench.", "known_error": "Against 31 measured amorphous metals it was 3% high on average, and its root-mean-square error in a change was 9%.", "g_per_cm3": 6.78}}